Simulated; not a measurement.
{"formula": "Sr2LaGa11O20", "space_group": "Cm", "property": "effective masses", "method": {"name": "r²SCAN without spin–orbit coupling or phonons, as the bare bands' conductivity masses, averaged over each edge's carriers at 300 K", "program": "The DFT code and BoltzTraP2 26.3.1", "known_error": "We have no test on bands as narrow as its holes', whose masses depend strongly on the functional, and whose real carriers often hop as small polarons, while in our tests the electrons' masses of 12 semiconductors were 8% off HSE06's."}, "notes": ["A carrier's mass is the harmonic mean over directions.", "The distance to the next band is the least at one k-point, among the states within 0.1 eV of the edge.", "Coordinates of k are in the reciprocal axes of the conventional cell.", "The remaining notes are on the crystal's structure and ground state.", "The gap in r²SCAN is typically 20 to 30% too narrow, by our tests."], "caution": "Some of these results are doubtful; see the notes after them.", "values": {"electron_mass_mₑ": 0.35, "electron_masses_by_direction_mₑ": {"along b": 0.34, "along c": 0.35, "normal to the bc plane": 0.37}, "electron_density_of_states_mass_mₑ": 0.35, "effective_density_of_conduction_states_at_300_K_per_cm3": 5.1e+18, "conduction_bottom_at": "Γ", "distance_to_the_next_conduction_band_eV": 1.55, "hole_mass_mₑ": 5.3, "hole_masses_by_direction_mₑ": {"along b": 2.2, "at 26° from the normal to the ab plane": 12, "at 10° from [10−1]": 46}, "hole_density_of_states_mass_mₑ": 8.6, "effective_density_of_valence_states_at_300_K_per_cm3": 6.3e+20, "valence_top_at": "zone-boundary point k = (0, 0, 0.5)", "distance_to_the_next_valence_band_eV": 0.03}, "structure": {"cell": {"a": 15.292, "b": 11.657, "c": 5.089, "beta": 108.03}, "sites": [["Sr", "2a", -0.004, 0, 0.0175], ["Sr", "2a", 0.2738, 0, 0.2961], ["La", "2a", 0.5632, 0, 0.5754], ["Ga", "2a", 0.7781, 0, 0.2927], ["Ga", "4b", 0.1384, 0.1353, 0.6445], ["Ga", "4b", 0.1421, 0.2829, 0.1303], ["Ga", "4b", 0.28, 0.3675, 0.7909], ["Ga", "4b", 0.4203, 0.2861, 0.4495], ["Ga", "4b", 0.4235, 0.1372, 0.9317], ["O", "2a", 0.1935, 0, 0.7876], ["O", "2a", 0.3811, 0, 0.7705], ["O", "2a", 0.7083, 0, 0.9053], ["O", "2a", 0.8433, 0, 0.678], ["O", "4b", 0.0206, 0.1344, 0.6529], ["O", "4b", 0.0421, 0.3642, 0.9158], ["O", "4b", 0.1352, 0.1395, 0.2789], ["O", "4b", 0.1952, 0.3836, 0.4101], ["O", "4b", 0.2044, 0.2479, 0.8809], ["O", "4b", 0.3552, 0.3822, 0.1761], ["O", "4b", 0.3572, 0.2492, 0.6983], ["O", "4b", 0.4325, 0.1414, 0.3013]], "relaxed_in": "r²SCAN", "starting_structure": "a calculated one from the Materials Project"}, "ground_state": {"method": "r²SCAN", "program": "dft", "energy_above_hull_meV_per_atom": 8, "magnetic_order": "none"}, "notes_on_the_results": {"notes": ["HSE06 puts the valence top near k = (0.67, 0, 0.33), so the holes' masses may differ from these."]}, "run_times": {"this_property": ["r²SCAN single point with band energies, 6 runs (34 atoms, 24 k-points): from 21 s (bands at 42 k-points) to 2.9 min (bands at 320 k-points) on 16 vCPUs (AMD EPYC), summing to 9.9 min.", "r²SCAN single point with band energies (34 atoms, 24 k-points, bands at 1 k-point): 25 s on 4 vCPUs (AMD EPYC).", "BoltzTraP2, band interpolation and Boltzmann transport (34 atoms, 8 bands, 610 irreducible k-points): 18 s on 4 vCPUs (AMD EPYC).", "Together these used 2.7 vCPU-hours."]}}